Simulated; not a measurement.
{"formula": "Pb2(IO3)(PO4)", "space_group": "P2_1/c", "property": "orbital make-up of the electronic states", "method": {"name": "r²SCAN, with Löwdin's projections of the states", "program": "our DFT code", "known_error": "In our tests on 61 crystals, our DFT code and VASP agreed within 0.05 eV on a centre and 1 point on a share nine times in ten, but another choice of orbitals often changes a share by 10 to 60% of itself, and typically moves a centre by 0.1 eV, or by 0.3 for an early metal's d and 0.7 for a metal's p."}, "notes": ["Our DFT code projects the states on free atoms' orbitals, made orthogonal by Löwdin's method, and our own script averages over energy, so counts and shares are approximate.", "A shell's centre is the mean energy of the middle 80% of its filled states, over all its element's atoms, and its marks are the means around their 10% and 90% points. Its count includes its share of the bonds, so a formally empty shell has one too.", "What a shell has below the lowest energy that is counted, as in the 2s bands of N, O and F, is left out, so its count can be short.", "Energies are from the valence-band top, and states are counted down to −12 eV, or −17 for Pb 6s. A shell may have gaps between its marks, so its centre is a mean and needn't be a level. Weight in a distant band can pull a mark far out, and the centre too.", "The shares of the highest filled and the lowest empty state are means over any states that are degenerate with them. Those within 0.3 eV can differ, since a flatter band nearby can outweigh that state.", "The rest of the states lies in shells that aren't named, such as most elements' outer s, or in no orbital, as between the atoms.", "These states are calculated without spin–orbit coupling, which would split I 5p and Pb 6p.", "The remaining notes are on the crystal's structure and ground state.", "The gap in r²SCAN is typically 20 to 30% too narrow, by our tests.", "With spin–orbit coupling a gap in r²SCAN is usually too narrow, so it needn't be nearer the real one than the gap without."], "caution": "The crystal's structure or ground state is in some doubt; see the notes after the results.", "values": {"filled_shells": {"Pb 6s": {"electrons_per_atom": 1.9, "centre_eV": -4.98, "lower_mark_eV": -7.5, "upper_mark_eV": -0.5}, "Pb 6p": {"electrons_per_atom": 0.8, "centre_eV": -3.29, "lower_mark_eV": -6.2, "upper_mark_eV": -1.2}, "P 3p": {"electrons_per_atom": 1.0, "centre_eV": -4.84, "lower_mark_eV": -6.2, "upper_mark_eV": -2.9}, "I 5p": {"electrons_per_atom": 2.2, "centre_eV": -5.25, "lower_mark_eV": -7.4, "upper_mark_eV": -2.4}, "O 2p": {"electrons_per_atom": 5.0, "centre_eV": -2.61, "lower_mark_eV": -6.1, "upper_mark_eV": -0.6}}, "shares_within_0.3_eV_of_the_valence_band_top_percent": {"O 2p": 77, "Pb 6s": 17, "Pb 6p": 2, "I 5p": 1, "the rest": 3}, "shares_within_0.3_eV_of_the_conduction_band_bottom_percent": {"I 5p": 43, "O 2p": 25, "Pb 6p": 17, "P 3p": 1, "the rest": 14}, "shares_of_the_highest_filled_state_percent": {"O 2p": 78, "Pb 6s": 17, "Pb 6p": 2, "the rest": 2}, "shares_of_the_lowest_empty_state_percent": {"I 5p": 45, "O 2p": 23, "Pb 6p": 17, "the rest": 14}}, "structure": {"cell": {"a": 7.348, "b": 6.86, "c": 13.782, "beta": 107.08}, "sites": [["Pb", "4e", 0.1201, 0.1611, 0.2088], ["Pb", "4e", 0.2684, 0.6334, 0.0479], ["P", "4e", 0.2142, 0.1558, 0.9963], ["I", "4e", 0.3686, 0.6281, 0.32], ["O", "4e", 0.0755, 0.1978, 0.5248], ["O", "4e", 0.1368, 0.0846, 0.8863], ["O", "4e", 0.1793, 0.5485, 0.2058], ["O", "4e", 0.2217, 0.6731, 0.8463], ["O", "4e", 0.2418, 0.513, 0.5736], ["O", "4e", 0.4075, 0.2406, 0.5126], ["O", "4e", 0.4928, 0.2604, 0.2486]], "relaxed_in": "r²SCAN", "starting_structure": "a measured one from the Crystallography Open Database"}, "ground_state": {"method": "r²SCAN", "program": "our DFT code", "energy_above_hull_meV_per_atom": 0, "magnetic_order": "none"}, "notes_on_the_results": {"notes": ["The remaining notes are on the crystal's structure and ground state.", "The ground state's band edges weren't searched for again with spin–orbit coupling, so its gap with that may be too wide."]}, "run_times": {"this_property": ["Our DFT code, r²SCAN single point with density of states (44 atoms, 48 k-points, 320-point k-mesh for the density of states): 2.9 min on 16 vCPUs (AMD EPYC)."]}}